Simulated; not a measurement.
{"series": "A free film of non-polar orthorhombic (Pbcn) ZrO2 with (101) faces, 8 layers of cations thick, at its crystal's own lattice, with n × (H2O taken up) on each face of the cell", "what_changes": "the number n", "about": "These values are gathered from the members' own records, and the series may have further members that aren't given here. A pair of members is compared in the methods that have both. The methods disagree on it if two put it in opposite orders, each by more than any stated margin, and it's otherwise too close to tell if one is within that margin. Signs are counted likewise. A percentage is null where the mean size is within the margin. Agreement between methods doesn't show that they're right.", "quantities": [{"quantity": "the mean surface energy of its two faces, against free H2O at 0 K, in J/m²", "methods_and_checks": ["Single points, in VASP unless another code is named, on r²SCAN+rVV10 structures that the learned potential PET-MAD searched, at 0 K with static nuclei. One-shot HSE06 is HSE06's energy and levels on r²SCAN+rVV10's orbitals, without self-consistency. r²SCAN+rVV10's adsorption energies of water, with no vibrations, against 10 heats measured on oxides' powders: 39% off on average (our mark is 25%), and 10 are too large in size; the changes between them are 59% off (mark 50%), and 26 of 33 go the right way. This missed our marks. r²SCAN+rVV10's adsorption energies of water and ammonia, with no vibrations, against 6 from thermal desorption off single faces of TiO2 and MgO: 24% off on average (our mark is 25%), and 5 are too large in size; the changes between them are 40% off (mark 50%), and 6 of 6 go the right way. This met our marks. r²SCAN+rVV10's surface energies with water, against 7 measured on powders: 62% off on average (our mark is 25%), and 0 are too large in size; the changes between them are 92% off (mark 50%), and 13 of 17 go the right way. This missed our marks. A search with twice the effort, from another seed, found a lower form, by over 0.02 J/m², in 3 of 34 films with an ending or moved ions that keep their phase. The largest gain was 0.09 J/m², or 8% of their mean surface energy. The records give the forms so found, but a film with no such start may have missed as much."], "members": [{"member": "n = 2", "note": "A film that we count as having left this phase is 0.13 J/m² lower in r²SCAN+rVV10. ZrO2's free Pbcn crystal isn't quite a minimum in r²SCAN+rVV10. Any faces with which it leaves its phase are passed over, so its faces needn't be those that it has at other thicknesses.", "r²SCAN+rVV10": 0.277, "r²SCAN": 0.186, "PBEsol": 0.148, "LDA": 0.065, "one-shot HSE06": 0.255}, {"member": "n = 3", "note": "ZrO2's free Pbcn crystal isn't quite a minimum in r²SCAN+rVV10. ", "r²SCAN+rVV10": -0.137, "r²SCAN": -0.164, "PBEsol": -0.225, "LDA": -0.489, "one-shot HSE06": -0.017}], "agreement": {"margin": 0.02, "all methods": {"on_each_member's_sign": {"agree": 1, "disagree": 0, "too_close_to_tell": 1}, "on_each_pair's_order": {"agree": 1, "disagree": 0}}, "r²SCAN against r²SCAN+rVV10": {"on_each_member's_sign": {"agree": 2, "disagree": 0}, "on_each_pair's_order": {"agree": 1, "disagree": 0}, "mean_difference": -0.059, "mean_absolute_difference_as_percent_of_the_mean_size": 28.5, "mean_absolute_difference_in_changes_between_members_as_percent_of_their_mean_size": 15.5}, "PBEsol against r²SCAN+rVV10": {"on_each_member's_sign": {"agree": 2, "disagree": 0}, "on_each_pair's_order": {"agree": 1, "disagree": 0}, "mean_difference": -0.109, "mean_absolute_difference_as_percent_of_the_mean_size": 52.4, "mean_absolute_difference_in_changes_between_members_as_percent_of_their_mean_size": 9.9}, "LDA against r²SCAN+rVV10": {"on_each_member's_sign": {"agree": 2, "disagree": 0}, "on_each_pair's_order": {"agree": 1, "disagree": 0}, "mean_difference": -0.282, "mean_absolute_difference_as_percent_of_the_mean_size": 136.2, "mean_absolute_difference_in_changes_between_members_as_percent_of_their_mean_size": 33.8}, "one-shot HSE06 against r²SCAN+rVV10": {"on_each_member's_sign": {"agree": 1, "disagree": 0, "too_close_to_tell": 1}, "on_each_pair's_order": {"agree": 1, "disagree": 0}, "mean_difference": 0.049, "mean_absolute_difference_as_percent_of_the_mean_size": 34.3, "mean_absolute_difference_in_changes_between_members_as_percent_of_their_mean_size": 34.3}}}, {"quantity": "the film's energy over the compound's usual crystal, against free H2O at 0 K, in meV per cation", "methods_and_checks": ["Single points, in VASP unless another code is named, on r²SCAN+rVV10 structures that the learned potential PET-MAD searched, at 0 K with static nuclei. One-shot HSE06 is HSE06's energy and levels on r²SCAN+rVV10's orbitals, without self-consistency. r²SCAN+rVV10's adsorption energies of water, with no vibrations, against 10 heats measured on oxides' powders: 39% off on average (our mark is 25%), and 10 are too large in size; the changes between them are 59% off (mark 50%), and 26 of 33 go the right way. This missed our marks. r²SCAN+rVV10's adsorption energies of water and ammonia, with no vibrations, against 6 from thermal desorption off single faces of TiO2 and MgO: 24% off on average (our mark is 25%), and 5 are too large in size; the changes between them are 40% off (mark 50%), and 6 of 6 go the right way. This met our marks. r²SCAN+rVV10's surface energies with water, against 7 measured on powders: 62% off on average (our mark is 25%), and 0 are too large in size; the changes between them are 92% off (mark 50%), and 13 of 17 go the right way. This missed our marks. A search with twice the effort, from another seed, found a lower form, by over 0.02 J/m², in 3 of 34 films with an ending or moved ions that keep their phase. The largest gain was 0.09 J/m², or 8% of their mean surface energy. The records give the forms so found, but a film with no such start may have missed as much."], "members": [{"member": "n = 2", "note": "A film that we count as having left this phase is 0.13 J/m² lower in r²SCAN+rVV10. ZrO2's free Pbcn crystal isn't quite a minimum in r²SCAN+rVV10. Any faces with which it leaves its phase are passed over, so its faces needn't be those that it has at other thicknesses.", "r²SCAN+rVV10": 230.3, "r²SCAN": 184.7, "PBEsol": 206.4, "LDA": 218.8, "one-shot HSE06": 189.3}, {"member": "n = 3", "note": "ZrO2's free Pbcn crystal isn't quite a minimum in r²SCAN+rVV10. ", "r²SCAN+rVV10": 99.2, "r²SCAN": 73.9, "PBEsol": 88.5, "LDA": 43.4, "one-shot HSE06": 103.1}], "agreement": {"margin": 3.0, "all methods": {"on_each_member's_sign": {"agree": 2, "disagree": 0}, "on_each_pair's_order": {"agree": 1, "disagree": 0}}, "r²SCAN against r²SCAN+rVV10": {"on_each_member's_sign": {"agree": 2, "disagree": 0}, "on_each_pair's_order": {"agree": 1, "disagree": 0}, "mean_difference": -35.5, "mean_absolute_difference_as_percent_of_the_mean_size": 21.5, "mean_absolute_difference_in_changes_between_members_as_percent_of_their_mean_size": 15.5}, "PBEsol against r²SCAN+rVV10": {"on_each_member's_sign": {"agree": 2, "disagree": 0}, "on_each_pair's_order": {"agree": 1, "disagree": 0}, "mean_difference": -17.3, "mean_absolute_difference_as_percent_of_the_mean_size": 10.5, "mean_absolute_difference_in_changes_between_members_as_percent_of_their_mean_size": 10.1}, "LDA against r²SCAN+rVV10": {"on_each_member's_sign": {"agree": 2, "disagree": 0}, "on_each_pair's_order": {"agree": 1, "disagree": 0}, "mean_difference": -33.7, "mean_absolute_difference_as_percent_of_the_mean_size": 20.4, "mean_absolute_difference_in_changes_between_members_as_percent_of_their_mean_size": 33.8}, "one-shot HSE06 against r²SCAN+rVV10": {"on_each_member's_sign": {"agree": 2, "disagree": 0}, "on_each_pair's_order": {"agree": 1, "disagree": 0}, "mean_difference": -18.6, "mean_absolute_difference_as_percent_of_the_mean_size": 13.6, "mean_absolute_difference_in_changes_between_members_as_percent_of_their_mean_size": 34.2}}}, {"quantity": "the film's gap, in eV", "methods_and_checks": ["Single points, in VASP unless another code is named, on r²SCAN+rVV10 structures that the learned potential PET-MAD searched, at 0 K with static nuclei. One-shot HSE06 is HSE06's energy and levels on r²SCAN+rVV10's orbitals, without self-consistency. The crystals' ionisation energies in HSE06, one-shot or self-consistent, against 9 from photoemission on oxides and GaN: 7% off on average (our mark is 10%), and 3 are too large in size; the changes between them are 71% off (mark 50%), and 24 of 27 go the right way. This missed our marks. A search with twice the effort, from another seed, found a lower form, by over 0.02 J/m², in 3 of 34 films with an ending or moved ions that keep their phase. The largest gain was 0.09 J/m², or 8% of their mean surface energy. The records give the forms so found, but a film with no such start may have missed as much. With hydrogen on the faces, the levels depend on which of several nearly tied arrangements is lowest. In 33 of our first 94 watered films with several forms, those within 0.1 eV of each other differed by over 0.5 eV in the vacuum's step, and by up to 1.9 eV, or 30% of an ionisation energy. One-shot gaps are wider than self-consistent ones by 10% in TiO2, 32% in CeO2, and within 5% of them in our other compounds that had both."], "members": [{"member": "n = 2", "note": "A film that we count as having left this phase is 0.13 J/m² lower in r²SCAN+rVV10. ZrO2's free Pbcn crystal isn't quite a minimum in r²SCAN+rVV10. Any faces with which it leaves its phase are passed over, so its faces needn't be those that it has at other thicknesses.", "r²SCAN+rVV10": 4.69, "one-shot HSE06": 5.92}, {"member": "n = 3", "note": "ZrO2's free Pbcn crystal isn't quite a minimum in r²SCAN+rVV10. ", "r²SCAN+rVV10": 4.85, "one-shot HSE06": 6.07}], "agreement": {"margin": 0.05, "one-shot HSE06 against r²SCAN+rVV10": {"on_each_member's_sign": {"agree": 2, "disagree": 0}, "on_each_pair's_order": {"agree": 1, "disagree": 0}, "mean_difference": 1.23, "mean_absolute_difference_as_percent_of_the_mean_size": 25.7, "mean_absolute_difference_in_changes_between_members_as_percent_of_their_mean_size": 6.2}}}, {"quantity": "the crystal's ionisation energy through the film's faces, as their mean, in eV", "methods_and_checks": ["Single points, in VASP unless another code is named, on r²SCAN+rVV10 structures that the learned potential PET-MAD searched, at 0 K with static nuclei. One-shot HSE06 is HSE06's energy and levels on r²SCAN+rVV10's orbitals, without self-consistency. The crystals' ionisation energies in HSE06, one-shot or self-consistent, against 9 from photoemission on oxides and GaN: 7% off on average (our mark is 10%), and 3 are too large in size; the changes between them are 71% off (mark 50%), and 24 of 27 go the right way. This missed our marks. A search with twice the effort, from another seed, found a lower form, by over 0.02 J/m², in 3 of 34 films with an ending or moved ions that keep their phase. The largest gain was 0.09 J/m², or 8% of their mean surface energy. The records give the forms so found, but a film with no such start may have missed as much. With hydrogen on the faces, the levels depend on which of several nearly tied arrangements is lowest. In 33 of our first 94 watered films with several forms, those within 0.1 eV of each other differed by over 0.5 eV in the vacuum's step, and by up to 1.9 eV, or 30% of an ionisation energy. One-shot gaps are wider than self-consistent ones by 10% in TiO2, 32% in CeO2, and within 5% of them in our other compounds that had both."], "members": [{"member": "n = 2", "note": "A film that we count as having left this phase is 0.13 J/m² lower in r²SCAN+rVV10. ZrO2's free Pbcn crystal isn't quite a minimum in r²SCAN+rVV10. Any faces with which it leaves its phase are passed over, so its faces needn't be those that it has at other thicknesses.", "r²SCAN+rVV10": 7.01, "one-shot HSE06": 7.76}, {"member": "n = 3", "note": "ZrO2's free Pbcn crystal isn't quite a minimum in r²SCAN+rVV10. ", "r²SCAN+rVV10": 6.62, "one-shot HSE06": 7.36}], "agreement": {"margin": 0.05, "one-shot HSE06 against r²SCAN+rVV10": {"on_each_member's_sign": {"agree": 2, "disagree": 0}, "on_each_pair's_order": {"agree": 1, "disagree": 0}, "mean_difference": 0.745, "mean_absolute_difference_as_percent_of_the_mean_size": 10.9, "mean_absolute_difference_in_changes_between_members_as_percent_of_their_mean_size": 2.6}}}, {"quantity": "the mean surface stress, in N/m", "methods_and_checks": ["Single points, in VASP unless another code is named, on r²SCAN+rVV10 structures that the learned potential PET-MAD searched, at 0 K with static nuclei. One-shot HSE06 is HSE06's energy and levels on r²SCAN+rVV10's orbitals, without self-consistency. It hasn't been checked against measurements. A search with twice the effort, from another seed, found a lower form, by over 0.02 J/m², in 3 of 34 films with an ending or moved ions that keep their phase. The largest gain was 0.09 J/m², or 8% of their mean surface energy. The records give the forms so found, but a film with no such start may have missed as much."], "members": [{"member": "n = 2", "note": "A film that we count as having left this phase is 0.13 J/m² lower in r²SCAN+rVV10. ZrO2's free Pbcn crystal isn't quite a minimum in r²SCAN+rVV10. Any faces with which it leaves its phase are passed over, so its faces needn't be those that it has at other thicknesses.", "r²SCAN+rVV10": 3.32}, {"member": "n = 3", "note": "ZrO2's free Pbcn crystal isn't quite a minimum in r²SCAN+rVV10. ", "r²SCAN+rVV10": 2.19}]}]}